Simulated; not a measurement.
{"formula": "Zr2IrIn", "space_group": "P4/mmm", "property": "Mössbauer parameters", "of": {"nucleus": "193Ir"}, "method": {"name": "r²SCAN", "program": "dft", "known_error": "These runs use the DFT code's usual PAW data, as the ground state did."}, "notes": ["The hyperfine field rests on the calculated magnetic order, leaves out its orbital and dipolar parts, which can be as large, and isn't given as a value. It has hardly been tested at this nucleus, and may be several times off.", "Spin–orbit coupling is left out, which can move the gradients at and beside Ir and In. In our tests it moved some heavy elements' by next to nothing, and Bi's in Bi₂Se₃ by over half.", "The gradients are those of the magnetic state, whose order, uneven filling of the orbitals or slight distortion can give a site a gradient or an asymmetry that the structure's symmetry forbids."], "caution": "The crystal's structure or ground state is in some doubt; see the notes after the results.", "values": {"sites": {"Ir": {"isomer_shift_mm_per_s": 1.27, "quadrupole_splitting_mm_per_s": -2.22, "Vzz_1e21_V_per_m2": -14.4, "asymmetry": 0, "Vzz_axis": "along c", "contact_hyperfine_field_T": null}}}, "structure": {"cell": {"a": 3.073, "c": 8.418}, "sites": [["Zr", "2g", 0, 0, 0.2171], ["Ir", "1c", 0.5, 0.5, 0], ["In", "1d", 0.5, 0.5, 0.5]], "relaxed_in": "r²SCAN", "starting_structure": "a calculated one from the Alexandria database"}, "ground_state": {"method": "r²SCAN", "program": "dft", "energy_above_hull_meV_per_atom": 85, "magnetic_order": "antiferromagnetic"}, "notes_on_the_results": {"notes": ["The parameters are for atoms at rest. Velocities are for the γ ray of 73 keV. The splitting has the sign of eQVzz, for the ground level's tabulated quadrupole moment Q of +751 mb (Stone, IAEA, INDC(NDS)-0833, 2021).", "At Ir the calculation gives a contact hyperfine field of size 2.8 T.", "By Löwdin's projections in the DFT code, Ir's d orbitals hold 7.92 electrons, and dxy + dx²−y² − (dxz + dyz)/2 − dz² is −0.02, with z along the axis of Vzz. These counts move charge from anions to cations, so they compare only between sites with like neighbours, and to about 0.03 electron. A positive imbalance makes Vzz more positive, but uneven p orbitals, which aren't counted, often outweigh it.", "The isomer shift is against Ir metal, from the density at the nucleus by a straight line that is fitted to the measured shifts of 7 sites. So few sites make the known error itself unsure, and five of them are complex ions, which we calculated in salts of our own choice.", "The remaining notes are on the crystal's structure and ground state.", "DFT often gives a metal weak moments that the real one lacks, so this one's may not be real."]}, "run_times": {"this_property": ["r²SCAN single point with electric field gradients (8 atoms, 2,646 k-points, spin-polarised): 24 s on 16 vCPUs (AMD EPYC).", "r²SCAN single point with electric field gradients on a coarser k-mesh as a check (8 atoms, 1,156 k-points, spin-polarised): 70 s on 4 vCPUs (Intel Xeon).", "r²SCAN single point (8 atoms, 1,350 k-points, spin-polarised): 80 s on 16 vCPUs (Intel Xeon).", "Together these used 32 vCPU-minutes."]}}